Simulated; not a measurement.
{"formula": "TiTaSe", "space_group": "P4/nmm", "property": "optical response and colour of a metal", "method": {"name": "r²SCAN+rVV10", "program": "dft", "known_error": "In our tests on 21 metals, its reflectance near 633 nm missed the measured one by 4 percentage points in the median, but by 19 to 28 in copper, TiN and AuAl₂, and in an earlier test by 38 in VN."}, "notes": ["The spectrum is that of independent particles, without local fields or spin–orbit coupling. The free electrons' damping isn't calculated, but taken as 0.1 eV. The transitions between bands are smeared by 0.1 eV, and their lifetimes, which would smooth peaks and dips, are left out.", "A reflectance is a flat surface's at normal incidence, and the colour is that of its mirror reflection in daylight. They and ε are means over polarisations. The film is free-standing and has that mean ε, and the sunlight is AM1.5G. The sphere is far smaller than the wavelength, and a value for a range is a mean over photon energy.", "Local fields would change ε most for light polarised perpendicular to its layers.", "The lowest plasmon is taken as the first energy at which ε₁ rises through zero with an ε₂ under 2, or under 5 if that zero is sharp. The strongest peak of energy loss can lie far higher. Over 8 eV ε₁ often grazes zero, so the plasmon can be many eV wide, and another zero could have counted. Its energy hasn't been tested against measurement."], "values": {"unscreened_plasma_energy_of_free_electrons_eV": 3.7, "least_unscreened_plasma_energy_over_polarisations_eV": 1.09, "polarisation_of_plasmon_and_onset": "across c", "lowest_plasmon_eV": 20.96, "interband_onset_eV": null, "reflectance_percent": {"450 nm": 42, "550 nm": 43, "633 nm": 41, "650 nm": 41}, "permittivity_at_633_nm": {"ε1": 6.8, "ε2": 13}, "interband_ε2": {"0.5 eV": 23, "0.75 eV": 17, "1 eV": 32, "1.25 eV": 24, "1.5 eV": 14, "2 eV": 13, "3 eV": 14, "5 eV": 10}, "colour_CIELAB": {"L*": 71, "a*": -1, "b*": 0, "C*": 1}, "sunlight_absorbed_by_an_opaque_piece_percent": 51, "daylight_through_a_10_nm_film_percent": 31, "width_of_hyperbolic_range_eV": 0.2, "absorption_of_a_small_sphere_in_water_um2_per_um3": {"400 to 700 nm": 13, "700 to 1350 nm": 6.9}, "mean_interband_ε2_from_800_to_2500_nm": 23}, "structure": {"origin_choice": 2, "cell": {"a": 3.352, "c": 9.88}, "sites": [["Ti", "2c", 0.25, 0.25, 0.2489], ["Ta", "2c", 0.25, 0.25, 0.923], ["Se", "2c", 0.25, 0.25, 0.6454]], "relaxed_in": "r²SCAN+rVV10", "starting_structure": "a calculated one from the Alexandria database"}, "ground_state": {"method": "r²SCAN+rVV10", "program": "dft", "energy_above_hull_meV_per_atom": 20, "magnetic_order": "none"}, "notes_on_the_results": {"notes": ["The free electrons' plasma energy is 3.70 eV (4.5 across c and 1.1 along c). The plasmon is given for light polarised across c, where the crystal conducts best. That polarisation's ε₁ first rises through zero at 0.76 eV, but with an ε₂ of 22 that is too damped to count as a plasmon. The lowest zero that is sharp, or has little loss, is the plasmon at 20.96 eV.", "Up to 8 eV, the mean ε₂ of the transitions between bands has local peaks of 31 at 1.0 eV and 11 at 5.8 eV. For light polarised across c, the ε₂ of the transitions between bands is already over 1 at 0.3 eV, the lowest energy that is looked at, so no onset is given. A clear window, in which it stays under 1 just above the plasmon, is looked for only where the plasmon lies under 5 eV.", "At 633 nm, depending on the polarisation, it reflects 42% across c and 38% along c, a contrast of 4 points.", "Between 0.5 and 5 eV, a small sphere of it in water absorbs with its most prominent peak at 1.56 eV, where its cross-section for each volume is 11 μm² per μm³ and ε is 0.12 + 12i for the polarisation that absorbs most. By 5 eV that cross-section has risen further, to 47. The sphere's plasmon needs ε₁ near −3.5 and a small ε₂.", "From 0.3 eV, the lowest energy that is looked at, to 0.50 eV the crystal is hyperbolic: ε₁ is negative for one polarisation and positive for another, and in both larger in size than ε₂. The loss matters least at 0.41 eV, where ε is −70 + 45i across c and 26 + 17i along c. Its upper end is set by the negative ε₁, and just beyond it ε is −39 + 41i across c."]}, "run_times": {"this_property": ["r²SCAN+rVV10 single point with independent-particle optics (6 atoms, 486 k-points, 53 empty bands): 5.6 min on 4 vCPUs (AMD EPYC)."]}}